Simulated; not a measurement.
{"formula": "La4CoMn3O12", "space_group": "P-1", "property": "relaxed structure and formation energy", "method": {"name": "r²SCAN+U (U = 2.3 eV on Co and 1.7 eV on Mn)", "program": "dft", "known_error": "On oxides and halides with a U in our tests, it missed measured formation enthalpies by 0.03 eV per atom and volumes by 1% on average. Its competing phases and elements may have used any of our builds. Put on one zero, their energies agreed within 0.13 meV per atom in nine of ten, but about one magnetic run in fifty ended in another state."}, "notes": ["A learned potential took the relaxation's first steps, and DFT finished it. No distortion of lower symmetry was looked for, except any that an order of spins or orbitals brings, so the crystal may be unstable against one.", "The hull is built from a list of measured and predicted phases of these elements, in the same method. Most of those were relaxed by a learned potential and then loosely by DFT, which in a few left the potential's cell as it was.", "The energies of the metals with a U, and of O₂, F₂ and Cl₂, each have a shift that is fitted to measured formation enthalpies.", "A label such as La1 counts that element's sites, in the structure's order.", "The formation energy is relative to double hcp La, Co's fitted energy, Mn's fitted energy and O₂'s fitted energy.", "Our list of phases has no other structure of this formula, so none was compared.", "r²SCAN+U can choose the wrong magnetic order, or give one to a crystal that really has none."], "caution": "Some of these results are doubtful; see the notes after them.", "structure": {"cell": {"a": 5.526, "b": 5.563, "c": 7.825, "alpha": 89.8, "beta": 90.16, "gamma": 90.67}, "sites": [["La", "2i", 0.0101, 0.4643, 0.2475], ["La", "2i", 0.4965, 0.9689, 0.248], ["Co", "1a", 0, 0, 0], ["Mn", "1b", 0, 0, 0.5], ["Mn", "1e", 0.5, 0.5, 0], ["Mn", "1h", 0.5, 0.5, 0.5], ["O", "2i", 0.0688, 0.9897, 0.7416], ["O", "2i", 0.2285, 0.7043, 0.4615], ["O", "2i", 0.2317, 0.7117, 0.037], ["O", "2i", 0.2814, 0.2112, 0.4611], ["O", "2i", 0.2902, 0.2291, 0.0401], ["O", "2i", 0.4249, 0.4871, 0.7586]], "relaxed_in": "r²SCAN+U (U = 2.3 eV on Co and 1.7 eV on Mn)", "before_relaxation": {"source": "a guess, made by putting other elements into another crystal's structure, and relaxing or resizing it with learned potentials", "space_group": "P-1", "cell": {"a": 5.473, "b": 5.528, "c": 7.785, "alpha": 90.1, "beta": 90.26, "gamma": 90.61}, "sites": [["La", "2i", 0.0064, 0.4676, 0.2466], ["La", "2i", 0.4948, 0.972, 0.2477], ["Co", "1a", 0, 0, 0], ["Mn", "1b", 0, 0, 0.5], ["Mn", "1e", 0.5, 0.5, 0], ["Mn", "1h", 0.5, 0.5, 0.5], ["O", "2i", 0.0656, 0.9877, 0.7429], ["O", "2i", 0.2233, 0.7238, 0.463], ["O", "2i", 0.2261, 0.7073, 0.0344], ["O", "2i", 0.2769, 0.222, 0.4646], ["O", "2i", 0.2895, 0.2211, 0.0328], ["O", "2i", 0.435, 0.4916, 0.7542]]}}, "values": {"formation_energy_eV_per_atom": -2.928, "energy_above_hull_meV_per_atom": 0, "band_gap_eV": 0.0, "states_at_fermi_level_per_eV_per_atom": 0.017, "unenhanced_sommerfeld_coefficient_mJ_per_K2_per_mol_of_atoms": 0.04, "density_g_per_cm3": 6.71, "volume_Å3_per_atom": 12.03, "magnetic_order": "ferromagnetic", "kind_of_order_is_decided_in_this_method": false, "net_moment_μB_per_formula_unit": 14.0, "dimensions_of_bonding": 3, "is_polar": false, "nearest_neighbours_Å": {"Mn–O": 1.92, "Co–O": 2.06, "La–O": 2.41}, "neighbours": {"La1": "10 O at 2.42 to 3.13 Å [2 more O at 3.28 to 3.34 Å]", "La2": "11 O at 2.41 to 3.21 Å [1 more O at 3.27 Å]", "Co": "6 O (4 at 2.06 and 2 at 2.08 Å) [CoO₆ octahedron]", "Mn1 and Mn3": "6 O at 1.92 to 2.11 Å [MnO₆ octahedron]", "Mn2": "6 O (2 at 1.92 and 4 at 1.93 Å) [MnO₆ octahedron]", "O1": "1 Mn at 1.93 Å, 1 Co at 2.06 Å (Mn–O–Co 158°) and 4 La (2 at 2.41 to 2.56 and 2 at 3.07 to 3.14 Å)", "O2 and O4": "2 Mn at 1.92 to 2.11 Å (156 to 157° apart) and 3 La at 2.45 to 2.79 Å", "O3 and O5": "1 Mn at 1.92 to 1.93 Å, 1 Co at 2.06 to 2.08 Å (Mn–O–Co 157 to 159°) and 3 La at 2.46 to 2.78 Å", "O6": "2 Mn at 1.93 and 2.07 Å (156° apart) and 4 La (2 at 2.42 to 2.58 and 2 at 3.05 to 3.13 Å)"}, "shortest_distances_of_other_pairs_Å": {"La–Co": 3.23, "La–Mn": 3.25, "La–La": 3.86, "Co–Mn": 3.9, "Mn–Mn": 3.9}, "lowest_mixture_of_other_formulas": [{"formula": "LaMnO3", "space_group": "Pnma", "share_of_atoms": 0.5, "formation_energy_eV_per_atom": -3.01, "structure_is_from": "the Materials Project"}, {"formula": "La2CoMnO6", "space_group": "P2_1/c", "share_of_atoms": 0.5, "formation_energy_eV_per_atom": -2.845, "structure_is_from": "the Materials Project"}], "energy_above_that_mixture_meV_per_atom": 0}, "notes_on_the_results": {"notes": ["The states at the Fermi level are averaged over about 0.1 eV. The mesh of k-points doesn't resolve so few, so they and the Sommerfeld coefficient are only rough.", "Through its 10 O, La1 shares faces with 3 La, 1 Co and 3 Mn, edges with 3 La, 1 Co and 3 Mn, and corners with 9 La. Through its 11 O, La2 shares faces with 4 La, 2 Co and 4 Mn, edges with 2 La and 2 Mn, and corners with 9 La. Through its 6 O, Co shares faces with 6 La, edges with 2 La, and corners with 6 Mn. Through its 6 O, Mn1 shares faces with 4 La, edges with 4 La, and corners with 2 Co and 4 Mn (Mn–O–Mn 156 to 157°). Through its 6 O, Mn2 shares faces with 6 La, edges with 2 La, and corners with 4 Co and 2 Mn (Mn–O–Mn 156°). Through its 6 O, Mn3 shares faces with 4 La, edges with 4 La, and corners with 6 Mn (Mn–O–Mn 156 to 157°).", "The gap depends on the magnetic order: on the k-points of the final runs in r²SCAN+U, an order with opposed spins at +17.8 meV per Co or Mn atom has a gap of about 0.5 eV, where the given order has none.", "Occupations of the d shells' natural orbitals, out of 1 for each spin, with U = 2.3 eV on Co and 1.7 eV on Mn: Co, majority 1.00 × 2, 0.99, 0.97 × 2 and minority 0.98 × 2, 0.14, 0.13, 0.05; Mn1, majority 1.00, 0.99 × 2, 0.91, 0.53 and minority 0.23, 0.16, 0.09, 0.08, 0.07; Mn2, majority 0.99 × 3, 0.59, 0.53 and minority 0.28, 0.27, 0.12, 0.11 × 2; Mn3, majority 1.00, 0.99 × 2, 0.90, 0.58 and minority 0.22, 0.16, 0.08 × 2, 0.06.", "The electrons with a U may settle in several states, and this is the lowest that a search found in this cell.", "It has no gap, as the valence and conduction bands overlap, by at least 0.04 eV.", "The crystal comes out as a metal with its U, which suits insulators: a U favours moments, and an order of charges or orbitals that would open a gap can be missed."]}, "run_times": {"relaxation_and_ground_state": ["The learned potential PET-OMat, first guess at the structure, which DFT may not use (20 atoms): 10 s on 4 vCPUs (AMD EPYC).", "r²SCAN+U single point, 50 runs (spin-polarised): from 14 s (20 atoms, 36 k-points) to 3.0 min (20 atoms, 512 k-points) on 16 vCPUs (AMD EPYC), summing to 40 min.", "r²SCAN+U single point, 2 runs (spin-polarised): 3.8 min (80 atoms, 128 k-points) and 5.1 min (40 atoms, 256 k-points) on 32 vCPUs (AMD EPYC).", "r²SCAN+U single point, 6 runs (20 atoms, 24 k-points, spin-polarised, light settings): 24 to 36 s each on 4 vCPUs (AMD EPYC), summing to 2.9 min.", "r²SCAN+U search for the lowest filling of the orbitals, 2 runs (20 atoms, 12 k-points, spin-polarised, light settings): 45 s to 4.5 min each on 4 vCPUs (AMD EPYC).", "r²SCAN+U relaxation, 8 runs (spin-polarised): from 38 s (20 atoms, 72 k-points, 6 steps) to 2.8 min (80 atoms, 18 k-points, 6 steps) on 16 vCPUs (AMD EPYC), summing to 12 min.", "r²SCAN+U single point with band energies, 5 runs (20 atoms, 512 k-points, spin-polarised): from 68 s (bands at 15 k-points) to 2.0 min (bands at 456 k-points) on 16 vCPUs (AMD EPYC), summing to 7.3 min.", "Together these used 21 vCPU-hours."]}}